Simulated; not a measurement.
{"material": "amorphous Sn₅₄Ga₃₇Si₉ oxide", "family": "amorphous oxide semiconductors", "design": {"base": "Sn", "second": "Si", "second_percent": 9, "third": "Ga", "third_percent": 37, "fourth": null, "fourth_percent": 0}, "nominal_atomic_percent": {"Ga": 13.14, "O": 64.48, "Si": 3.2, "Sn": 19.18}, "method": "One cell of this glass, which learned potentials quenched from the melt and DFT then relaxed. One cell's values scatter about the glass's. Springs kept the hot anions from pairing. So fast a quench leaves more disorder than a real glass has, and the composition may really crystallise or unmix. VASP then calculated the cells in r²SCAN+rVV10 at one k-point, without spin. A cell counts as relaxed if no force is over 0.15 eV/Å. A learned potential proposes how the ions follow a strain or a field, and directions in which it slides are pinned. That can leave one cell's modulus a fifth too high. The moduli are Voigt's averages, an upper bound. Neighbours are counted within 1.32 times the cation's usual distance to its three nearest anions, and their means are over the cations. The mean bond length averages each kind of bond's median. The formation energy is from the elements' crystals and molecules, whose runs had their own cutoff and k-meshes, with no correction. The electrons' responses are plain r²SCAN's. ε∞ is from our DFT code, by perturbation theory on a 3×3×3 mesh, with the cells as VASP had relaxed them. The ions' part of κ is VASP's, with Born charges from a finite field at one k-point. The spectrum is VASP's, of independent electrons on a 3×3×3 mesh, with the empty bands raised by HSE06's shift. Tauc's line is fitted where α is 30,000 to 200,000 per cm, and no gap is given where it ends well below the cells' lowest transitions. The index is at 633 nm, from our DFT code's ε∞, with that spectrum's dispersion.", "check_against_measurements": {"summary": "Against measurements on dense films and bulk glasses of oxides and oxynitrides, this method's mean error, and its root-mean-square error in a change, were: density 1% low and 5% (45 cases); Young's modulus 18% low and 21% (29 cases); index 1% high and 3% (34 cases); dielectric constant κ 3% low and 37% (76 cases); Tauc gap 13% low and 23% (31 cases, and 1 with no value). Over amorphous materials of all sorts, they were 1% high and 2% for 50 bond lengths, and 1% high and 13% for 53 coordination numbers. No formation energy or thermal conductivity was compared. Those cases had ε∞ from VASP's finite field at one k-point, so the index and κ with our DFT code's ε∞ haven't been compared with measurements.", "properties": {"density": {"bar": "met", "least_change_taken_as_resolved": "12%"}, "Young's modulus": {"bar": "missed, with an error in a change of 21% (23% among films), against a bar of 11% and 64% for predicting no change", "least_change_taken_as_resolved": "26%"}, "refractive index": {"bar": "missed, with an error in a change of 4.1% among films, against a bar of 3.5% and 19% for predicting no change", "least_change_taken_as_resolved": "7%"}, "dielectric constant κ": {"bar": "missed, with an error in a change of 37% (45% among films), against a bar of 15% and 90% for predicting no change", "least_change_taken_as_resolved": "57%"}, "mean bond length": {"bar": "missed, with an error in a change of 2.7% among films, against a bar of 2% and 22% for predicting no change", "least_change_taken_as_resolved": "4%"}, "mean coordination number": {"bar": "missed, with an error in a change of 13% (15% among films), against a bar of 10% and 69% for predicting no change", "least_change_taken_as_resolved": "17%"}}}, "atoms_in_the_cell": {"Ga": 14, "O": 67, "Si": 3, "Sn": 20}, "density_g_per_cm3": 5.669, "youngs_modulus_gpa": 120.442, "mean_coordination": 5.216, "mean_bond_length_angstrom": 1.984, "formation_energy_ev_per_atom": -1.901, "static_dielectric_constant": 12.509, "refractive_index": 1.996, "tauc_gap_ev": 2.585, "bulk_modulus_gpa": 100.035, "shear_modulus_gpa": 46.347, "electronic_dielectric_constant": 3.825, "hse06_gap_between_levels_at_gamma_ev": 2.462, "failures": [], "structure_from_the_learned_potential": {"cubic_cell_side_angstrom": 10.982, "positions_angstrom": {"Ga": [[3.13, 4.662, 4.638], [2.115, 6.653, 0.416], [1.538, 2.199, 3.722], [4.43, 2.502, 1.837], [10.711, 9.123, 6.368], [0.494, 7.095, 3.646], [0.008, 4.01, 10.649], [2.187, 4.167, 1.702], [4.394, 1.849, 4.812], [3.543, 6.987, 3.176], [7.972, 8.315, 7.261], [4.323, 3.444, 7.545], [0.717, 6.488, 8.3], [7.444, 3.038, 6.152]], "O": [[6.703, 4.292, 5.004], [10.769, 2.377, 6.779], [4.085, 3.419, 5.646], [9.621, 3.043, 0.514], [7.622, 4.608, 10.078], [10.7, 1.648, 3.955], [0.833, 8.534, 4.929], [3.369, 0.983, 1.178], [5.428, 7.708, 9.258], [9.646, 10.51, 7.051], [3.415, 3.463, 0.534], [8.243, 3.624, 7.807], [3.407, 6.016, 10.004], [5.995, 2.453, 7.308], [7.884, 1.489, 5.255], [7.427, 6.453, 7.245], [7.927, 0.755, 1.945], [1.015, 2.514, 1.905], [3.138, 3.426, 3.129], [3.699, 8.821, 3.451], [10.449, 5.291, 9.468], [0.938, 5.13, 0.821], [1.211, 7.298, 9.957], [6.572, 9.408, 4.47], [9.088, 3.761, 5.345], [8.013, 9.776, 10.383], [8.93, 10.524, 4.006], [3.011, 2.211, 7.858], [3.396, 5.883, 1.641], [7.174, 1.833, 10.636], [3.293, 8.878, 8.95], [8.487, 7.199, 0.062], [10.465, 9.01, 10.701], [3.985, 8.486, 0.515], [4.907, 7.629, 6.384], [5.61, 10.593, 1.999], [9.024, 7.826, 8.735], [1.401, 7.687, 1.896], [0.578, 8.38, 7.797], [3.399, 9.895, 6.297], [10.719, 0.341, 1.096], [7.461, 6.692, 4.416], [5.258, 10.352, 10.189], [5.007, 3.749, 9.41], [7.396, 8.245, 2.154], [8.445, 3.195, 2.797], [10.08, 8.214, 2.855], [2.25, 6.05, 7.417], [0.906, 0.03, 5.992], [4.581, 5.85, 4.231], [1.201, 0.215, 9.149], [9.151, 8.217, 5.802], [10.392, 5.784, 7.073], [0.976, 2.62, 9.974], [5.458, 0.483, 5.319], [2.802, 1.031, 4.355], [2.081, 6.15, 4.026], [1.501, 3.64, 5.007], [8.097, 5.565, 1.944], [10.371, 5.628, 4.138], [5.981, 6.444, 0.723], [5.466, 1.947, 3.274], [1.672, 10.331, 2.801], [4.888, 5.237, 7.294], [5.827, 3.706, 1.232], [6.776, 9.619, 7.413], [1.853, 10.046, 0.307]], "Si": [[4.603, 8.88, 10.009], [8.968, 8.509, 10.24], [7.403, 6.93, 1.244]], "Sn": [[1.333, 1.369, 7.541], [0.268, 9.37, 1.619], [1.512, 1.163, 0.209], [2.245, 9.995, 4.73], [5.963, 6.028, 5.73], [8.333, 8.533, 3.936], [6.791, 10.933, 0.376], [9.764, 1.735, 2.156], [3.939, 6.842, 8.139], [8.734, 5.531, 8.47], [4.74, 5.013, 0.069], [9.749, 0.788, 5.553], [3.614, 10.009, 1.756], [7.78, 3.748, 0.946], [10.861, 4.337, 5.819], [1.335, 9.226, 9.44], [8.4, 4.967, 3.9], [6.788, 2.966, 9.07], [5.337, 9.608, 6.111], [6.841, 0.375, 3.734]]}}, "structure_relaxed_by_dft": {"cubic_cell_side_angstrom": 10.97, "positions_angstrom": {"Ga": [[3.123, 4.662, 4.651], [2.116, 6.652, 0.413], [1.541, 2.187, 3.72], [4.428, 2.497, 1.84], [10.699, 9.097, 6.349], [0.489, 7.083, 3.62], [0.01, 4.012, 10.639], [2.184, 4.177, 1.717], [4.393, 1.856, 4.818], [3.545, 6.985, 3.173], [7.968, 8.333, 7.251], [4.325, 3.432, 7.56], [0.717, 6.479, 8.284], [7.44, 3.032, 6.138]], "O": [[6.693, 4.29, 4.994], [10.742, 2.385, 6.793], [4.079, 3.422, 5.663], [9.609, 3.039, 0.514], [7.618, 4.609, 10.066], [10.689, 1.637, 3.953], [0.84, 8.516, 4.909], [3.362, 0.988, 1.186], [5.431, 7.7, 9.242], [9.607, 10.473, 7.043], [3.399, 3.461, 0.531], [8.25, 3.638, 7.792], [3.398, 6.002, 9.977], [6.004, 2.435, 7.304], [7.88, 1.475, 5.243], [7.42, 6.459, 7.229], [7.925, 0.74, 1.94], [1.005, 2.518, 1.903], [3.14, 3.414, 3.14], [3.692, 8.824, 3.452], [10.442, 5.285, 9.446], [0.927, 5.14, 0.831], [1.205, 7.296, 9.941], [6.561, 9.397, 4.468], [9.086, 3.741, 5.322], [7.995, 9.754, 10.374], [8.934, 10.504, 3.995], [3.035, 2.158, 7.851], [3.4, 5.871, 1.638], [7.161, 1.83, 10.63], [3.287, 8.872, 8.935], [8.492, 7.177, 0.062], [10.454, 9.008, 10.691], [3.976, 8.469, 0.51], [4.894, 7.628, 6.376], [5.594, 10.586, 2.001], [9.026, 7.821, 8.721], [1.41, 7.69, 1.892], [0.597, 8.369, 7.775], [3.383, 9.885, 6.299], [10.705, 0.348, 1.085], [7.454, 6.685, 4.404], [5.245, 10.35, 10.188], [5.019, 3.725, 9.415], [7.385, 8.248, 2.134], [8.423, 3.182, 2.796], [10.059, 8.201, 2.835], [2.253, 6.016, 7.394], [0.896, 0.038, 5.992], [4.579, 5.852, 4.239], [1.173, 0.216, 9.14], [9.14, 8.194, 5.781], [10.365, 5.794, 7.052], [0.984, 2.62, 9.952], [5.458, 0.492, 5.334], [2.813, 1.012, 4.338], [2.073, 6.131, 4.005], [1.493, 3.628, 5.009], [8.08, 5.554, 1.939], [10.356, 5.612, 4.115], [5.973, 6.432, 0.707], [5.479, 1.954, 3.283], [1.653, 10.329, 2.803], [4.91, 5.231, 7.304], [5.817, 3.705, 1.245], [6.754, 9.631, 7.425], [1.858, 10.035, 0.309]], "Si": [[4.6, 8.871, 9.99], [8.965, 8.495, 10.23], [7.392, 6.92, 1.236]], "Sn": [[1.319, 1.386, 7.552], [0.262, 9.367, 1.621], [1.51, 1.168, 0.217], [2.236, 9.986, 4.728], [5.964, 6.027, 5.727], [8.319, 8.522, 3.923], [6.782, 10.917, 0.384], [9.754, 1.737, 2.159], [3.938, 6.832, 8.122], [8.718, 5.544, 8.463], [4.727, 5.001, 0.065], [9.74, 0.771, 5.548], [3.604, 9.997, 1.747], [7.765, 3.738, 0.943], [10.846, 4.344, 5.813], [1.331, 9.221, 9.425], [8.386, 4.958, 3.891], [6.806, 2.96, 9.053], [5.322, 9.608, 6.111], [6.831, 0.377, 3.735]]}}, "run_times": ["r²SCAN response to a field in our DFT code, 4 runs (99 to 104 atoms): 28 to 38 s each on one H100."]}